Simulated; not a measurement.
{"formula": "TiV3N4", "space_group": "Pm-3m", "property": "vacancy", "of": {"defect": "V vacancy", "charge": 0}, "method": {"name": "r²SCAN supercell, relaxed in a fixed cell", "program": "dft", "known_error": "In 25 pure metals the vacancy's energy was 0.3 eV from the measured one on average and up to 1.1 eV off; no alloy or metallic compound was checked, and of magnetic compounds only two oxides, whose O vacancies were 0.3 and 0.9 eV too high."}, "notes": ["It is in an antiferromagnetic supercell of 96 atoms that repeats every 10.2 Å.", "In the compound the chemical potential of V is at most its element's, and wherever it is lower, the vacancy costs less by as much.", "The remaining notes are on the crystal's structure and ground state.", "r²SCAN can give a metal moments that are too large, or that the real one lacks, and can choose the wrong order."], "caution": "The crystal's structure or ground state is in some doubt; see the notes after the results.", "structure": {"cell": {"a": 4.18}, "sites": [["Ti", "1a", 0, 0, 0], ["V", "3c", 0, 0.5, 0.5], ["N", "1b", 0.5, 0.5, 0.5], ["N", "3d", 0.5, 0, 0]], "relaxed_in": "r²SCAN", "starting_structure": "an ordered model of a disordered alloy, made by putting other elements into a structure from the Materials Project or the Crystallography Open Database and relaxing it with the learned potential PET-OMat"}, "values": {"formation_energy_with_its_atom_put_in_its_element_eV": 1.97, "the_same_with_no_atom_moved_eV": 2.97, "element_as": "bcc V (space group Im-3m)", "change_of_net_moment_muB": 0.2}, "ground_state": {"method": "r²SCAN", "program": "dft", "energy_above_hull_meV_per_atom": 70, "magnetic_order": "antiferromagnetic"}, "notes_on_the_results": {"notes": ["Relaxing moves the nearest atoms: 6 N by 0.05 Å outwards on average.", "The vacancy is set against the supercell relaxed without it, which lies 0.15 eV under the undistorted crystal. A learned potential (PET-OMat) finds the crystal itself ready to distort, as DFT does, so DFT started from the undistorted crystal. Other minima weren't looked for, and one may be lower.", "The remaining notes are on the crystal's structure and ground state.", "In its magnetic order, a distortion strains the crystal by up to 0.5%, which is averaged out in the structure that is given."]}, "run_times": {"this_property": ["The learned potential PET-OMat, relaxations of a supercell with a vacancy (95 atoms, 1 defect position): 44 s on 16 vCPUs (AMD EPYC).", "r²SCAN relaxation in a fixed cell, 2 runs (3×3×3 k-mesh, spin-polarised): 8.2 min (95 atoms, 16 steps) and 8.2 min (96 atoms, 14 steps) on 16 vCPUs (AMD EPYC).", "r²SCAN single point, 4 runs (spin-polarised): from 57 s (16 atoms, 1,080 k-points) to 10 min (95 atoms, 180 k-points) on 16 vCPUs (AMD EPYC), summing to 21 min.", "r²SCAN single point (16 atoms, 162 k-points, spin-polarised): 20 s on 4 vCPUs (AMD EPYC).", "Together these used 10 vCPU-hours.", "Its runs, timed or not, include those on the perfect crystal, but not any shared ones behind its element's energy."]}}